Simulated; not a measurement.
{"material": "amorphous SiO₂/largely crystalline HfO₂ with an oxide layer of 75% Hg and 25% Ta", "family": "dipole layers between amorphous silica and largely crystalline hafnia", "design": {"dopant": "Hg", "codopant": "Ta", "share": 25}, "added_cations_1e14_per_cm2": {"Hg": 5.44, "Ta": 1.81}, "method": "Learned potentials made this structure. NEP89 quenched the two films, and PET-MAD relaxed them, and then, with every mass set to 25 u, melted the middle of the stack at 5000 K, held it at 3200 K for 4.5 ps, cooled it to 1400 K in 9 ps and then to 100 K, and relaxed it. r²SCAN at 500 eV (PAW, Γ point, dipole correction) then relaxed it for up to 12 steps, towards 0.12 eV/Å. Atoms tagged 0 stayed where the potentials put them, and those tagged 2 moved as one body. The undoped stacks' and crystalline oxides' values were calculated beforehand in the DFT code, with the same PAW files. A threshold shift is the vacuum step of a blank, which is the same stack with a layer of HfO₂, less this stack's.", "check_against_measurements": "This method missed its check: for six elements, differences between mean shifts were 0.32 V off, where 0.25 was allowed and predicting no change gives 0.44. That supports a large change's direction, and not its size. The other quantities are unchecked. No measured shift was compared for Hg.", "limits": "There is no silicon channel, gate metal or fixed charge, and the layer was put at the interface by hand. The potentials have no explicit long-range electrostatics. PET-MAD's energies favour large dipoles more than r²SCAN's do, so it probably exaggerates differences between layers. The slab's free faces can set its gap. The melt's height is fixed by an assumed volume for each oxide, which the added thickness mostly repeats.", "note": "This is one small glass. Its step scatters from glass to glass by 0.6 to 1.2 V, depending on the layer, so only the mean of many is a prediction. A state's shares are as the DFT code divides it among the atoms, and another division would give other shares.", "zero_of_the_shifts": "The blank only adds HfO₂ to HfO₂, which should shift nothing, yet its vacuum step lies 0.26 ± 0.05 V from that of the stack with no layer, for an unknown cause. So the zero of these shifts is unsure by about that much, and those from the blank were mostly more negative than the measured ones.", "r2SCAN": {"vacuum_step_hafnia_less_silica_eV": -1.625, "slab_gap_eV": 0.288, "highest_filled_state_shares": {"Si": 0.03, "O": 0.91, "Hf": 0.0, "Hg": 0.05, "Ta": 0.0}, "lowest_empty_state_shares": {"Si": 0.0, "O": 0.78, "Hf": 0.03, "Hg": 0.18, "Ta": 0.0}, "threshold_shift_V": -0.292, "largest_force_left_eV_per_angstrom": 0.213, "dopants": {"Hg": {"effective_coordination_number": 2.13, "oxygen_bond_angstrom": 2.051, "share_of_its_oxygens_on_Si": 0.31, "share_of_its_oxygens_on_Hf": 0.69}, "Ta": {"effective_coordination_number": 5.19, "oxygen_bond_angstrom": 1.962, "share_of_its_oxygens_on_Si": 0.0, "share_of_its_oxygens_on_Hf": 1.0}}, "Si_O_Si_bridges": 45, "oxygens_on_one_Si": 6, "O_O_bonds": 0}, "structure_from_the_learned_potentials": {"cell_angstrom": [10.5, 10.5, 29.0], "elements": "Si Si O O Si O Si O O O O O Si O O O Si O O O O Si O O Si O O O O O Si O O O O O O Si O O Si O O O Si O O O O O O Si O Si O O O Si O Si Si O Si Si Si Si Si O Si O Si O O O O Hf O Hf O O Hf O O Hf Hf Hf O Hf Hf O Hf O O O O O O O O Hf Hf O O O Hf Hf O Hf O O O O O Hf O O Hf Hf O O O Hf O O O O O Hf O O O Hf Hf O O O O Hf Hf Hf O O O O Hg Hg O Hg O Hg O Ta O O Ta O Hg O O O O Hg O", "tags": "1110110010101001010011110011100110001110111001110010000001111010000001102221222211111211211112222121222122122211211222111121112111222122112121211111111111111111111", "positions_angstrom": [[9.605, 8.096, 11.48], [9.6, 4.061, 11.493], [9.521, 7.514, 9.946], [8.092, 8.083, 7.644], [0.095, 2.534, 8.954], [8.129, 8.026, 12.178], [3.524, 4.917, 7.669], [3.116, 3.634, 6.725], [1.495, 9.774, 9.802], [4.098, 6.416, 5.177], [4.04, 3.286, 11.22], [0.769, 2.7, 5.748], [0.461, 0.198, 10.676], [2.774, 8.664, 6.147], [2.64, 6.227, 7.31], [7.545, 1.474, 9.692], [5.498, 5.743, 5.81], [10.366, 3.616, 10.125], [1.29, 6.825, 5.222], [4.812, 10.078, 5.741], [3.663, 8.502, 10.428], [4.403, 4.714, 10.515], [0.262, 4.606, 12.442], [3.479, 0.683, 10.541], [6.309, 0.128, 5.936], [5.06, 5.32, 7.316], [5.459, 8.097, 12.298], [4.078, 6.019, 11.394], [3.421, 4.697, 9.235], [6.863, 2.955, 7.379], [2.055, 2.389, 6.704], [5.114, 2.065, 9.049], [2.987, 7.809, 13.031], [10.346, 6.828, 7.563], [1.585, 2.335, 8.263], [8.13, 5.674, 8.657], [1.064, 1.118, 11.849], [7.064, 0.631, 11.02], [5.714, 1.372, 11.529], [6.619, 6.899, 5.754], [8.097, 1.919, 13.319], [10.207, 1.098, 9.553], [6.672, 7.035, 10.264], [3.594, 10.123, 8.177], [2.75, 7.057, 5.916], [8.417, 5.146, 11.144], [5.989, 4.608, 10.11], [6.762, 9.62, 10.546], [6.418, 1.572, 5.176], [9.166, 7.465, 5.322], [7.937, 0.601, 12.361], [3.431, 10.082, 6.57], [10.021, 4.987, 5.811], [7.791, 7.989, 6.036], [2.642, 0.963, 6.206], [6.151, 4.342, 5.202], [6.517, 0.387, 7.521], [3.977, 7.615, 11.772], [9.908, 9.659, 11.301], [3.09, 9.854, 9.709], [4.532, 1.881, 10.561], [9.66, 3.036, 7.732], [7.302, 5.558, 10.056], [9.029, 7.041, 8.483], [10.364, 6.546, 5.952], [6.956, 3.012, 5.746], [6.589, 1.735, 8.406], [8.534, 3.008, 5.349], [9.867, 3.431, 6.157], [8.747, 2.944, 12.266], [6.765, 8.214, 11.356], [7.341, 9.453, 5.483], [6.028, 7.372, 23.817], [8.42, 9.121, 21.81], [3.221, 0.371, 23.765], [0.345, 5.951, 13.827], [5.699, 2.122, 22.006], [9.837, 0.368, 22.296], [6.028, 0.372, 23.818], [3.171, 9.123, 21.808], [3.197, 5.573, 19.629], [9.467, 0.377, 20.207], [0.084, 4.104, 16.465], [3.041, 2.208, 19.633], [8.912, 5.395, 16.441], [7.172, 9.121, 23.395], [2.016, 5.367, 17.956], [8.324, 2.133, 19.708], [4.586, 7.372, 22.291], [7.045, 7.444, 19.984], [2.938, 9.087, 19.598], [2.756, 2.503, 14.787], [7.576, 6.463, 17.726], [5.699, 5.621, 22.005], [3.17, 2.123, 21.808], [0.779, 0.368, 23.821], [3.17, 5.625, 21.809], [9.622, 8.986, 18.168], [8.469, 3.873, 23.77], [8.145, 5.769, 19.669], [1.924, 5.619, 23.396], [6.028, 3.873, 23.819], [0.449, 9.12, 22.008], [10.416, 7.037, 16.321], [7.173, 5.621, 23.396], [1.924, 2.119, 23.396], [4.342, 7.416, 19.996], [7.173, 2.121, 23.396], [0.778, 3.87, 23.824], [3.219, 3.872, 23.764], [9.603, 7.396, 20.143], [4.317, 3.994, 16.567], [8.42, 2.123, 21.811], [5.758, 7.529, 18.212], [9.792, 5.556, 18.411], [3.22, 7.372, 23.767], [9.836, 7.369, 22.296], [4.587, 3.873, 22.292], [4.411, 0.414, 20.215], [9.743, 2.176, 18.243], [4.338, 3.824, 20.147], [0.462, 3.845, 18.582], [0.448, 5.62, 22.009], [4.712, 2.027, 18.268], [9.554, 3.809, 20.211], [7.118, 3.949, 19.408], [0.448, 2.12, 22.011], [0.403, 7.413, 18.368], [5.065, 5.531, 18.47], [4.476, 9.381, 18.26], [0.78, 7.369, 23.821], [1.925, 9.118, 23.395], [9.836, 3.869, 22.297], [2.004, 0.435, 19.765], [8.469, 7.372, 23.77], [8.469, 0.37, 23.768], [1.738, 8.933, 17.903], [2.296, 3.956, 16.113], [4.588, 0.373, 22.293], [8.318, 9.137, 19.688], [5.698, 9.122, 22.005], [7.174, 4.105, 16.665], [8.42, 5.624, 21.811], [1.835, 3.868, 20.075], [0.927, 0.347, 13.766], [3.943, 7.531, 14.807], [9.048, 5.605, 14.522], [0.484, 0.364, 18.124], [1.856, 7.278, 19.817], [8.221, 1.708, 16.246], [7.074, 1.704, 17.95], [5.702, 0.347, 18.749], [9.188, 1.551, 14.486], [0.142, 7.432, 12.498], [5.718, 3.818, 17.837], [6.98, 0.441, 20.14], [0.459, 8.965, 15.473], [6.731, 2.369, 14.062], [6.907, 9.369, 18.156], [1.996, 5.444, 14.805], [5.038, 7.41, 16.41], [4.698, 2.426, 14.271], [1.995, 2.612, 17.828]]}, "structure_after_r2SCAN": {"cell_angstrom": [10.5, 10.5, 29.0], "elements": "Si Si O O Si O Si O O O O O Si O O O Si O O O O Si O O Si O O O O O Si O O O O O O Si O O Si O O O Si O O O O O O Si O Si O O O Si O Si Si O Si Si Si Si Si O Si O Si O O O O Hf O Hf O O Hf O O Hf Hf Hf O Hf Hf O Hf O O O O O O O O Hf Hf O O O Hf Hf O Hf O O O O O Hf O O Hf Hf O O O Hf O O O O O Hf O O O Hf Hf O O O O Hf Hf Hf O O O O Hg Hg O Hg O Hg O Ta O O Ta O Hg O O O O Hg O", "tags": "1110110010101001010011110011100110001110111001110010000001111010000001102221222211111211211112222121222122122211211222111121112111222122112121211111111111111111111", "positions_angstrom": [[9.635, 8.195, 11.411], [9.836, 4.196, 11.463], [9.524, 7.49, 9.947], [8.092, 8.083, 7.644], [0.113, 2.555, 8.922], [8.214, 8.019, 12.217], [3.524, 4.917, 7.669], [3.116, 3.634, 6.725], [1.499, 9.748, 9.77], [4.098, 6.416, 5.177], [4.067, 3.249, 11.231], [0.769, 2.7, 5.748], [0.424, 0.208, 10.539], [2.774, 8.664, 6.147], [2.64, 6.227, 7.31], [7.556, 1.491, 9.691], [5.498, 5.743, 5.81], [10.491, 3.644, 10.094], [1.29, 6.825, 5.222], [4.812, 10.078, 5.741], [3.662, 8.461, 10.443], [4.445, 4.659, 10.502], [0.556, 4.95, 12.198], [3.535, 0.608, 10.591], [6.309, 0.128, 5.936], [5.06, 5.32, 7.316], [5.484, 8.069, 12.328], [4.115, 5.968, 11.392], [3.453, 4.67, 9.237], [6.863, 2.955, 7.379], [2.055, 2.389, 6.704], [5.122, 2.036, 9.082], [3.041, 7.63, 13.064], [10.346, 6.828, 7.563], [1.585, 2.335, 8.263], [8.13, 5.674, 8.657], [1.059, 1.14, 11.681], [7.133, 0.678, 11.047], [5.762, 1.371, 11.581], [6.619, 6.899, 5.754], [8.442, 2.027, 13.32], [10.182, 1.106, 9.43], [6.731, 7.008, 10.344], [3.594, 10.123, 8.177], [2.75, 7.057, 5.916], [8.486, 5.079, 11.148], [6.039, 4.579, 10.14], [6.825, 9.636, 10.668], [6.418, 1.572, 5.176], [9.166, 7.465, 5.322], [8.092, 0.804, 12.322], [3.431, 10.082, 6.57], [10.021, 4.987, 5.811], [7.791, 7.989, 6.036], [2.642, 0.963, 6.206], [6.151, 4.342, 5.202], [6.517, 0.387, 7.521], [4.027, 7.558, 11.754], [9.766, 9.758, 11.108], [3.102, 9.823, 9.706], [4.564, 1.832, 10.596], [9.66, 3.036, 7.732], [7.356, 5.53, 10.08], [9.029, 7.041, 8.483], [10.364, 6.546, 5.952], [6.956, 3.012, 5.746], [6.589, 1.735, 8.406], [8.534, 3.008, 5.349], [9.867, 3.431, 6.157], [9.28, 3.071, 12.449], [6.825, 8.203, 11.416], [7.341, 9.453, 5.483], [6.625, 7.865, 23.879], [9.018, 9.614, 21.872], [3.818, 0.864, 23.827], [1.058, 6.292, 13.47], [6.296, 2.615, 22.068], [10.434, 0.861, 22.357], [6.625, 0.865, 23.88], [3.768, 9.616, 21.87], [3.777, 6.102, 19.736], [10.035, 0.802, 20.268], [0.672, 4.514, 16.606], [3.73, 2.806, 19.686], [9.595, 5.866, 16.448], [7.769, 9.614, 23.457], [2.416, 6.057, 18.189], [8.944, 2.598, 19.764], [5.183, 7.865, 22.353], [7.591, 7.916, 20.009], [3.618, 9.574, 19.733], [3.264, 2.827, 14.804], [8.121, 6.963, 17.735], [6.296, 6.114, 22.067], [3.767, 2.616, 21.87], [1.376, 0.861, 23.883], [3.767, 6.118, 21.87], [10.162, 9.534, 18.147], [9.066, 4.366, 23.831], [8.654, 6.22, 19.728], [2.521, 6.112, 23.458], [6.625, 4.366, 23.881], [1.046, 9.613, 22.07], [10.902, 7.5, 16.628], [7.77, 6.114, 23.458], [2.52, 2.612, 23.457], [4.956, 7.938, 20.023], [7.77, 2.614, 23.458], [1.375, 4.363, 23.885], [3.816, 4.364, 23.826], [10.169, 7.9, 20.169], [4.856, 4.487, 16.561], [9.017, 2.616, 21.873], [6.323, 8.006, 18.141], [10.288, 5.971, 18.517], [3.817, 7.865, 23.829], [10.433, 7.862, 22.358], [5.184, 4.366, 22.353], [4.966, 0.91, 20.251], [10.511, 2.478, 18.394], [4.961, 4.367, 20.222], [1.066, 4.314, 18.679], [1.045, 6.113, 22.071], [5.417, 2.566, 18.323], [10.138, 4.234, 20.258], [7.697, 4.394, 19.394], [1.045, 2.613, 22.072], [1.019, 7.74, 18.577], [5.62, 6.04, 18.494], [5.042, 9.899, 18.288], [1.377, 7.862, 23.882], [2.522, 9.611, 23.456], [10.433, 4.362, 22.358], [2.64, 1.016, 19.707], [9.066, 7.865, 23.832], [9.066, 0.863, 23.83], [2.231, 9.458, 18.123], [2.865, 4.245, 16.076], [5.185, 0.866, 22.354], [8.829, 9.593, 19.761], [6.295, 9.615, 22.067], [7.762, 4.586, 16.65], [9.017, 6.117, 21.872], [2.455, 4.381, 20.153], [1.137, 0.278, 13.519], [4.218, 7.602, 14.86], [9.952, 6.141, 14.563], [1.058, 0.621, 18.429], [2.49, 7.832, 20.011], [8.742, 1.81, 16.262], [7.798, 2.064, 18.007], [6.306, 0.83, 18.784], [9.466, 1.448, 14.464], [0.362, 7.762, 12.323], [6.31, 4.378, 17.789], [7.534, 0.892, 20.216], [0.779, 9.167, 15.425], [7.163, 2.646, 14.085], [7.479, 9.841, 18.179], [2.483, 5.74, 14.826], [5.451, 7.89, 16.399], [5.178, 2.691, 14.273], [2.688, 3.193, 17.916]]}, "run_times": ["melt and quench of 2 cells with the learned potential PET-MAD, 64 runs (163 atoms): 2,090 to 4,747 s each on 4 vCPUs (AMD EPYC, Intel Xeon).", "r²SCAN relaxation, 121 runs (163 atoms): 178 to 1,068 s each on 16 vCPUs (AMD EPYC, Intel Xeon).", "HSE06 single point, 3 runs (163 atoms): 569 to 988 s each on 16 vCPUs (AMD EPYC, Intel Xeon)."]}